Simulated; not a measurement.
{"formula": "La8IrIn2", "space_group": "C2/m", "property": "plasma frequency and Fermi velocity", "method": {"name": "r²SCAN", "program": "The DFT code and BoltzTraP2 26.3.1", "known_error": "In our tests on 28 metals, its plasma frequencies missed the measured ones by 13% in the median and were mostly too high, most of all in the magnets Fe and FeSn, at 1.7 and 2.6 times the measured."}, "notes": ["BoltzTraP2 interpolated the bands from 11284 irreducible k-points. The sums over the Fermi surface are at 300 K, without spin–orbit coupling. The plasma frequency is Drude's, unscreened. All electrons are taken to have one mean free path λ, which isn't calculated. Correlations that make electrons heavier are left out."], "values": {"plasma_frequency_eV": 2.3, "rms_fermi_velocity_1e5_m_per_s": 2.61, "resistivity_times_mean_free_path_1e-16_ohm_m2": 25.9, "lowest_plasma_frequency_eV": 1.82, "highest_plasma_frequency_eV": 2.75, "resistivity_times_mean_free_path_along_best_axis_1e-16_ohm_m2": 19.0, "resistivity_times_mean_free_path_along_worst_axis_1e-16_ohm_m2": 36.3}, "structure": {"cell": {"a": 18.751, "b": 5.645, "c": 7.044, "beta": 110.19}, "sites": [["La", "4i", 0.0936, 0, 0.4029], ["La", "4i", 0.1466, 0, 0.9225], ["La", "4i", 0.2883, 0, 0.7587], ["La", "4i", 0.4968, 0, 0.2196], ["Ir", "2a", 0, 0, 0], ["In", "4i", 0.3235, 0, 0.3131]], "relaxed_in": "r²SCAN", "starting_structure": "a calculated one from the Alexandria database"}, "ground_state": {"method": "r²SCAN", "program": "dft", "energy_above_hull_meV_per_atom": 30, "magnetic_order": "none"}, "notes_on_the_results": {"notes": ["The plasma frequency is 2.75 eV at 32° from the normal to the ab plane, 2.23 at 15° from [10−1] and 1.82 along b, with a root mean square of 2.30. On their own k-mesh, these sums have 0.94 states per eV and atom at the Fermi level.", "The resistivity times λ is 19.0 × 10⁻¹⁶ Ω m² at 34° from [101], 28.2 at 17° from [10−1] and 36.3 along b, with a harmonic mean of 25.9."]}, "run_times": {"this_property": ["r²SCAN single point with band energies, 19 runs (11 atoms, 144 k-points): from 18 s (bands at 58 k-points) to 1.7 min (bands at 1,612 k-points) on 16 vCPUs (AMD EPYC), summing to 21 min.", "BoltzTraP2, band interpolation and Boltzmann transport, 4 runs (11 atoms, 7 bands): from 2 s (58 irreducible k-points) to 6 s (1,352 irreducible k-points) on 4 vCPUs (AMD EPYC), summing to 13 s.", "BoltzTraP2, band interpolation and Boltzmann transport, 2 runs (11 atoms, 7 bands): 39 s (4,016 irreducible k-points) and 8.2 min (11,284 irreducible k-points) on 32 vCPUs (AMD EPYC).", "Together these used 10 vCPU-hours."]}}